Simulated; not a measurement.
{"formula": "VNiP", "space_group": "Pnma", "property": "phonon-limited electrical resistivity", "method": {"name": "An attempt at harmonic phonons and their coupling to the electrons by linear response in r²SCAN, without spin–orbit coupling, and then at the Boltzmann equation, whose result our own script scales to the converged plasma energy", "program": "dft", "known_error": "In our tests it gave 0.35 to 1.6 times the measured resistivities of 37 compounds, and typically 0.85 times."}, "notes": ["By Drude's formula, the resistivity is scaled from the plasma energy on the Fermi surface's mesh to the converged one. The mean free path isn't scaled, and its change with the mesh isn't given. With an eighth of the points on the mesh for the Fermi surface, the resistivity comes out within 1%, and the wire's differs by under 1%. The full mesh's density of states is within 3% of the converged one. The phonons' own mesh wasn't refined. At q = (0, 0, 0.5), q = (0, 0.5, 0.5), q = (0.5, 0, 0) and q = (0.5, 0.5, 0) in the reciprocal axes of the cell that is given, where a distortion would double the primitive cell, the phonons are merely interpolated, so an instability there could be missed."], "caution": "Some of these results are doubtful; see the notes after them.", "structure": {"cell": {"a": 5.85, "b": 3.515, "c": 6.807}, "sites": [["V", "4c", 0.0273, 0.25, 0.1686], ["Ni", "4c", 0.1437, 0.25, 0.5649], ["P", "4c", 0.2654, 0.25, 0.8748]], "relaxed_in": "r²SCAN", "starting_structure": "a calculated one from the Materials Project"}, "values": {"resistivity_300K_microohm_cm": null}, "ground_state": {"method": "r²SCAN", "program": "dft", "energy_above_hull_meV_per_atom": 0, "magnetic_order": "antiferromagnetic"}, "notes_on_the_results": {"notes": ["No value is given. The ground state has moments, which a run in PBEsol didn't keep, and this calculation is of the crystal without them.", "The run's numbers follow all the same. They may be far off.", "The DFT code relaxed the crystal again in r²SCAN, where its volume is 1.8% smaller and its cell's proportions change by 3%. Linear response gave its harmonic phonons and their coupling to the electrons, on a mesh that stands for a supercell 11 Å wide. The electrons' smearing of 0.4 eV, with which the phonons were calculated, can hide a weak charge-density wave. For the sums over the Fermi surface, the phonons and their coupling were interpolated onto a much denser mesh.", "By the Boltzmann equation, phonons give a perfect crystal 71.2 μΩ cm at 300 K, as the inverse of its mean conductivity. It is 76.6 along a, 80.4 along b and 60.1 along c.", "Carriers, in r²SCAN: a plasma energy of 1.86 eV, 0.25 states per eV per atom at the Fermi level, and a root mean square speed of 0.25 × 10⁶ m/s. The plasma energy is a root mean square over directions. It is 1.79 along a, 1.79 along b and 2.00 along c. The density of states is averaged over much less than 0.1 eV, and a mean over that range differs from it.", "Scattering: λ = 0.21, and λ_tr = 0.21 with each collision counted by how much it turns the current. Half of λ_tr comes from phonons under 20.6 meV. The lifetime, by Drude's formula, is 19.8 fs.", "In μΩ cm, the resistivity is 1207 λ_tr over the square of the plasma energy in eV, times 0.93 for how fully 300 K excites the phonons, and times 1.03 for the rest: the current favours the states that scatter least, and the bands change within kT of the Fermi level. With only the temperature and the phonons' excitation changed, as in Ziman's formula, it rises by 0.382% per K at 300 K, and falls to 9.09 μΩ cm at 77 K, where that formula errs high. Half of the resistivity at 77 K comes from phonons under 15.4 meV.", "The mean free path, weighted by the current, is 5.05 nm. A square wire 8 nm wide along c, the best of three directions at right angles, would have 91.0 μΩ cm, if its walls scatter every electron diffusely. Wires in other directions may differ: in our two tests on cubic metals, they gave up to 7% more in NiAl, and about twice as much in ReO₃.", "The remaining notes are on the crystal's structure and ground state.", "Only some starts reach its moments, and DFT often gives such a metal moments that the real one lacks, so this one's may not be real."]}, "run_times": {"this_property": ["r²SCAN single point, 2 runs (12 atoms): 9 s (60 k-points) and 20 s (600 k-points) on 4 vCPUs (Intel Xeon).", "r²SCAN relaxation (12 atoms, 280 k-points, 6 steps): 7 s on 16 vCPUs (AMD EPYC).", "r²SCAN DFPT electron–phonon coupling with its ground state, Boltzmann resistivity and Eliashberg equations (12 atoms, 216 k-points, 8-point q-mesh, 4,096-point fine k- and q-mesh): 84 min on 60 vCPUs (Intel Xeon).", "Together these used 84 vCPU-hours."]}}